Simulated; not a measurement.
{"formula": "PoO(SeO3)", "space_group": "Ima2", "property": "refractive index and optical absorption", "method": {"name": "r²SCAN by independent particles, moved to HSE06's gap, without excitons, local fields, phonons or spin–orbit coupling", "program": "dft", "known_error": "In our tests on 54 crystals with direct gaps over 1.2 eV, it missed the refractive index measured below the gap by 3% on average, while Abbe numbers were about a quarter too high, and absorption near the edge was often only half the measured."}, "notes": ["Local fields, which are strong in a molecule or a molecular ion, would lower the index most along its bonds, and can halve the birefringence.", "The onsets share the error of HSE06's gap. We have no test against measurement on compounds of Po or At, and in our tests on 56 of Tl, Pb or Bi, HSE06 without spin–orbit coupling missed the measured gap by 0.5 eV on average, and was usually too wide.", "Coordinates of k are in the reciprocal axes of the conventional cell.", "The remaining notes are on the crystal's structure and ground state.", "Rough estimates, from structures that learned potentials relaxed, put some other structures of this formula higher, and DFT didn't calculate them.", "Nearly all the compounds of Po from which the hull is built are copies of like elements' compounds, so a missing competing phase is likelier than usual.", "Without spin–orbit coupling, the gap in r²SCAN of a compound of Pb, Bi or Po can be far wider than the real one, as it is in PbTe and Bi₂Te₃.", "With spin–orbit coupling a gap in r²SCAN is usually too narrow, so it needn't be nearer the real one than the gap without."], "caution": "Some of these results are doubtful; see the notes after them.", "values": {"refractive_index_at_long_wavelengths": 2.12, "electronic_permittivity": 4.51, "refractive_index_at_589_nm": 2.2, "refractive_index_at_589_nm_by_polarisation": {"along a": 2.29, "along b": 2.15, "along c": 2.14}, "birefringence_at_long_wavelengths": 0.124, "birefringence_at_589_nm": 0.149, "abbe_number": 21, "onset_of_direct_absorption_at_1_per_μm_eV": 4.39, "onset_above_band_gap_eV": 0.14, "onset_of_direct_absorption_at_10_per_μm_eV": 4.47, "direct_absorption_at_589_nm_per_μm": 0, "efficiency_of_an_ideal_solar_cell_0.5_μm_thick_by_direct_absorption_percent": 0.0}, "structure": {"cell": {"a": 6.96, "b": 12.846, "c": 4.199}, "sites": [["Po", "4b", 0.25, 0.1346, 0], ["Se", "4b", 0.25, 0.6293, 0.2281], ["O", "4b", 0.25, 0.1985, 0.5466], ["O", "4b", 0.25, 0.5022, 0.1263], ["O", "8c", 0.0682, 0.6347, 0.5061]], "relaxed_in": "r²SCAN", "starting_structure": "a guess, made by putting other elements into another crystal's structure, with its cell estimated from like compounds, by learned potentials and a fit to DFT's volumes"}, "ground_state": {"method": "r²SCAN", "program": "dft", "energy_above_hull_meV_per_atom": 0, "magnetic_order": "none"}, "notes_on_the_results": {"notes": ["Every transition is moved up by 0.76 eV, which makes the least direct gap 4.39 eV, as in HSE06. The band gap in HSE06 is 4.25 eV, and without phonons nothing is absorbed between the two.", "The transition across r²SCAN's least direct gap, at a point near k = (0.47, 0.56, 0.37), is allowed: its Kane energy 2|p|²/m is 1.86 eV, as a mean over polarisations (4.2 along a, 0.99 along b and 0.41 along c).", "The polarisations' onsets lie close together: their spread, from where one reaches 1 per μm to where all do, is 0.01 eV.", "Up to 11 eV, the mean ε₂, smoothed by 0.1 eV, has a peak of 7.0 at 5.9 eV.", "Spin–orbit coupling, which is left out, narrows the least direct gap by 0.97 eV, and may move the onsets by as much."]}, "run_times": {"this_property": ["HSE06 single point with band energies (12 atoms, 45 k-points, bands at 8 k-points): 29 s on 16 vCPUs (Intel Xeon).", "r²SCAN single point with independent-particle optics, 2 runs (12 atoms, 96 k-points): 44 s (1 k-point for the optics, 23 empty bands) and 9.6 min (40 empty bands, k·p interpolation between the k-points) on 4 vCPUs (Intel Xeon).", "Together these used 49 vCPU-minutes."]}}